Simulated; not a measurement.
{"formula": "V3W3Ge2", "space_group": "R32", "property": "relaxed structure and formation energy", "method": {"name": "r²SCAN", "program": "our DFT code", "known_error": "On alloys and other crystals with few anions or none in our tests, it missed measured formation enthalpies by 0.05 eV per atom and volumes by 1.5% on average. Its competing phases and elements may have used any of our builds. Put on one zero, their energies agreed within 0.13 meV per atom in nine of ten, but about one magnetic run in fifty ended in another state."}, "notes": ["A learned potential took the relaxation's first steps, and DFT finished it. No distortion of lower symmetry was looked for, except any that an order of spins or orbitals brings, so the crystal may be unstable against one.", "The values with spin–orbit coupling rest on a further run, with no atom moved. All the others leave it out. In our tests on six compounds, our DFT code and VASP differed by 0.01 eV per atom on average in the coupling's effect on the formation energy.", "The hull is built from a list of measured and predicted phases of these elements, in the same method. Most of those were relaxed by a learned potential and then loosely by DFT, which in a few left the potential's cell as it was.", "In our tests the cohesive energies of 22 transition metals missed by 0.4 eV per atom on average, and a compound carries its elements' errors in proportion.", "The states at the Fermi level are averaged over about 0.1 eV.", "The formation energy is relative to bcc V, bcc W and diamond Ge.", "Our list of phases has no other structure of this formula, so none was compared."], "structure": {"cell": {"a": 6.856, "c": 8.37}, "sites": [["V", "9d", 0.2542, 0, 0], ["W", "9e", 0.753, 0, 0.5], ["Ge", "6c", 0, 0, 0.2397]], "relaxed_in": "r²SCAN", "before_relaxation": {"source": "a guess, made by putting other elements into a structure that a learned potential had relaxed, and scaling its cell", "space_group": "R32", "cell": {"a": 6.945, "c": 8.501}, "sites": [["V", "9d", 0.2546, 0, 0], ["W", "9e", 0.7523, 0, 0.5], ["Ge", "6c", 0, 0, 0.243]]}}, "values": {"formation_energy_eV_per_atom": -0.221, "energy_above_hull_meV_per_atom": 32, "cohesive_energy_eV_per_atom": 5.93, "band_gap_eV": 0.0, "states_at_fermi_level_per_eV_per_atom": 0.38, "unenhanced_sommerfeld_coefficient_mJ_per_K2_per_mol_of_atoms": 0.91, "density_g_per_cm3": 12.42, "volume_Å3_per_atom": 14.2, "magnetic_order": "none", "formation_energy_with_spin_orbit_eV_per_atom": -0.208, "band_gap_with_spin_orbit_eV": 0.0, "states_at_fermi_level_with_spin_orbit_per_eV_per_atom": 0.4, "dimensions_of_bonding": 3, "is_polar": false, "nearest_neighbours_Å": {"V–W": 2.42, "V–Ge": 2.66}, "neighbours": {"V": "6 W (2 at 2.42, 2 at 2.94 and 2 at 2.99 Å), 4 Ge (2 at 2.66 and 2 at 2.71 Å) and 4 V (2 at 2.94 and 2 at 3.02 Å)", "W": "6 V (2 at 2.42, 2 at 2.94 and 2 at 2.99 Å), 4 Ge (2 at 2.70 and 2 at 2.76 Å) and 4 W (2 at 2.93 and 2 at 2.97 Å)", "Ge": "6 V (3 at 2.66 and 3 at 2.71 Å) and 6 W (3 at 2.70 and 3 at 2.76 Å) [icosahedron]"}, "lowest_mixture_of_other_formulas": [{"formula": "V5Ge3", "space_group": "I4/mcm", "share_of_atoms": 0.6, "formation_energy_eV_per_atom": -0.422, "structure_is_from": "the Materials Project"}, {"formula": "W", "share_of_atoms": 0.375}, {"formula": "Ge", "share_of_atoms": 0.025}], "energy_above_that_mixture_meV_per_atom": 32}, "notes_on_the_results": {"notes": ["No lower state came from starting with parallel spins."]}, "run_times": {"relaxation_and_ground_state": ["The learned potential PET-OMat, first guess at the structure, which DFT may not use (8 atoms): 11 s on 4 vCPUs (AMD EPYC).", "Our DFT code, r²SCAN single point, 5 runs (8 atoms): from 8 s (250 k-points, light settings) to 19 s (864 k-points) on 4 vCPUs (AMD EPYC), summing to 70 s.", "Our DFT code, r²SCAN relaxation (8 atoms, 500 k-points, 5 steps): 11 s on 16 vCPUs (AMD EPYC).", "Our DFT code, r²SCAN single point with band energies (8 atoms, 500 k-points, bands at 213 k-points): 11 s on 16 vCPUs (AMD EPYC).", "Our DFT code, r²SCAN single point with density of states (8 atoms, 6×6×6 k-mesh, 12×12×12 k-mesh for the density of states): 24 s on 4 vCPUs (AMD EPYC).", "Our DFT code, r²SCAN+SOC single point with density of states (8 atoms, 6×6×6 k-mesh, 12×12×12 k-mesh for the density of states): 28 s on 16 vCPUs (AMD EPYC).", "Together these used 20 vCPU-minutes."]}}